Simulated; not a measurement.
{"formula": "Bi2O2Se", "space_group": "I4/mmm", "property": "relaxed structure and ground state", "method": {"name": "PBE+D3", "program": "dft", "in_general": "The crystal is relaxed with density functional theory in a plane-wave PAW code, using PBE+D3, with spin. That is PBE, a GGA functional, with the D3(BJ) correction for dispersion forces. DFT starts from a learned potential's guess (PET-MAD or PET-OMat) where that lies near the starting structure, and from the starting structure too where the guess goes far. A few collinear magnetic orders are tried wherever a moment survives, and the relaxation keeps the starting symmetry unless such an order lowers it. All this is at 0 K, for perfectly ordered crystals, without zero-point energy, spin–orbit coupling or a Hubbard U.", "caveats": ["Spin–orbit coupling, which is left out, may narrow or close this gap. In our tests on 266 insulators with bismuth, pooled over methods from PBE and r²SCAN to hybrids and G₀W₀, it took 0.45 eV off the gap in the median, and up to 1.7."]}, "structure": {"cell": {"a": 3.89, "c": 12.195}, "sites": [["Bi", "4e", 0, 0, 0.3545], ["O", "4d", 0, 0.5, 0.25], ["Se", "2a", 0, 0, 0]], "relaxed_in": "PBE+D3", "starting_structure": "a calculated one from the Materials Project", "before_relaxation": {"space_group": "I4/mmm", "cell": {"a": 3.891, "c": 12.249}, "sites": [["Bi", "4e", 0, 0, 0.3527], ["O", "4d", 0, 0.5, 0.25], ["Se", "2a", 0, 0, 0]]}}, "values": {"volume_Å3_per_atom": 18.45, "density_g_per_cm3": 9.52, "formation_energy_eV_per_atom": -1.043, "band_gap_eV": 0.5, "least_direct_gap_eV": 1.47, "magnetic_order": "none"}, "notes_on_the_results": {"notes": ["Relaxed Bi₂O₂Se: space group I4/mmm, 5 atoms in the primitive cell, 18.45 Å³ per atom, 9.52 g/cm³", "Neighbours: Bi has 4 O at 2.33 Å and 4 Se at 3.27 Å. O has 4 Bi at 2.33 Å. Se has 8 Bi at 3.27 Å. The shortest Bi–Bi distance is 3.55 Å.", "Formation energy: −1.043 eV per atom, from rhombohedral Bi (space group R-3m), O₂ molecules and trigonal Se (space group P3_121).", "Magnetism: no moments survive from a start with parallel spins.", "Band gap (PBE+D3): 0.50 eV, indirect, from a point near k = (0.52, 0, 0.12) to Γ. The least direct gap is 1.47 eV, at Γ. Spin–orbit coupling, which is left out, may narrow or close this gap. In our tests on 266 insulators with bismuth, pooled over methods from PBE and r²SCAN to hybrids and G₀W₀, it took 0.45 eV off the gap in the median, and up to 1.7. Here k is in the reciprocal axes of the conventional cell."]}, "run_times": {"this_calculation": ["PBE+D3 single point (5 atoms, 100 k-points, spin-polarised): 2 s on 4 vCPUs (AMD EPYC).", "PBE+D3 relaxation, 2 runs (5 atoms): 6 s (243 k-points, 6 steps) and 7 s (400 k-points, 4 steps) on 4 vCPUs (AMD EPYC).", "PBE+D3 single point with band energies, 3 runs (5 atoms, 243 k-points): from 1 s (bands at 19 k-points) to 3 s (bands at 10 k-points) on 4 vCPUs, summing to 7 s.", "s-dftd3, D3 dispersion energies at several volumes (5 atoms): 1 s on 4 vCPUs (AMD EPYC).", "Together these used 92 vCPU-seconds."]}}